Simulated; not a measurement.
{"formula": "Rb2PbHgCl6", "space_group": "R-3", "property": "relaxed structure and formation energy", "method": {"name": "r²SCAN+rVV10", "program": "dft"}, "notes": ["A learned potential took the relaxation's first steps, and DFT finished it. No distortion of lower symmetry was looked for, except any that an order of spins or orbitals brings, so the crystal may be unstable against one.", "The values with spin–orbit coupling rest on a further run, with no atom moved. All the others leave it out. In our tests on four compounds of Pb, formation energies lay 0.12 eV per atom below measured enthalpies on average without the coupling, and 0.03 below with it.", "The hull is built from a list of measured and predicted phases of these elements, in the same method. Most of those were relaxed by a learned potential and then loosely by DFT, which in a few left the potential's cell as it was.", "Without spin–orbit coupling, which lowers free atoms of Tl, Pb, Bi and Po, the cohesive energy is too high.", "The formation energy is relative to bcc Rb, fcc Pb, solid Hg and Cl₂ molecules.", "Our list of phases has no other structure of this formula, so none was compared.", "With spin–orbit coupling a gap in r²SCAN+rVV10 is usually too narrow, so it needn't be nearer the real one than the gap without."], "caution": "Some of these results are doubtful; see the notes after them.", "structure": {"cell": {"a": 7.726, "c": 17.844}, "sites": [["Rb", "6c", 0, 0, 0.2579], ["Pb", "3a", 0, 0, 0], ["Hg", "3b", 0, 0, 0.5], ["Cl", "18f", 0.015, 0.4304, 0.2493]], "relaxed_in": "r²SCAN+rVV10", "before_relaxation": {"source": "a calculated one from the Alexandria database", "space_group": "R-3", "cell": {"a": 7.823, "c": 18.488}, "sites": [["Rb", "6c", 0, 0, 0.2599], ["Pb", "3a", 0, 0, 0], ["Hg", "3b", 0, 0, 0.5], ["Cl", "18f", 0.0142, 0.4319, 0.2495]]}}, "values": {"formation_energy_eV_per_atom": -1.607, "energy_above_hull_meV_per_atom": 40, "cohesive_energy_eV_per_atom": 2.94, "band_gap_eV": 2.0, "gap_is_direct": false, "least_direct_gap_eV": 2.72, "density_g_per_cm3": 4.27, "volume_Å3_per_atom": 30.74, "magnetic_order": "none", "formation_energy_with_spin_orbit_eV_per_atom": -1.573, "band_gap_with_spin_orbit_eV": 1.86, "least_direct_gap_with_spin_orbit_eV": 2.6, "dimensions_of_bonding": 3, "is_polar": false, "nearest_neighbours_Å": {"Hg–Cl": 2.66, "Pb–Cl": 2.83, "Rb–Cl": 3.27}, "neighbours": {"Rb": "9 Cl (3 at 3.27, 3 at 3.60 and 3 at 3.93 Å) [3 more Cl at 4.46 Å]", "Pb": "6 Cl at 2.83 Å [PbCl₆ octahedron, angles 85 to 95°]", "Hg": "6 Cl at 2.66 Å [HgCl₆ octahedron]", "Cl": "1 Hg at 2.66 Å, 1 Pb at 2.83 Å (Hg–Cl–Pb 155°) and 3 Rb (1 at 3.27, 1 at 3.60 and 1 at 3.93 Å)"}, "lowest_mixture_of_other_formulas": [{"formula": "RbHgCl3", "space_group": "Pnma", "share_of_atoms": 0.417, "formation_energy_eV_per_atom": -1.474, "structure_is_by_analogy": true}, {"formula": "RbPb2Cl5", "space_group": "P2_1/c", "share_of_atoms": 0.4, "formation_energy_eV_per_atom": -1.698, "structure_is_by_analogy": true}, {"formula": "Rb4HgCl6", "space_group": "R-3c", "share_of_atoms": 0.183, "formation_energy_eV_per_atom": -1.927, "structure_is_by_analogy": true}], "energy_above_that_mixture_meV_per_atom": 40}, "notes_on_the_results": {"notes": ["Through its 6 Cl, Pb shares corners with 6 Hg. Through its 6 Cl, Hg shares corners with 6 Pb. That count leaves out Rb.", "No moments survive from a start with parallel spins.", "The band gap is indirect, from the zone-boundary point k = (0, 0.5, 1) to the zone-boundary point k = (0.5, 0, 0.5). The least direct gap lies at a point near k = (0.34, 0.3, 0.58). Here k is in the reciprocal axes of the conventional cell.", "Spin–orbit coupling narrows the gap in r²SCAN+rVV10 little, if at all. In our tests on such compounds of Pb, Bi or Po, that gap was typically 20 to 30% narrower than HSE06's, which may itself be too wide."], "on_the_method": {"known_error": "On compounds with a large volume per atom in our tests, it missed measured formation enthalpies by 0.06 eV per atom and volumes by 1.7% on average. Its competing phases and elements may have used any of our builds. Put on one zero, their energies agreed within 0.13 meV per atom in nine of ten, but about one magnetic run in fifty ended in another state."}}, "run_times": {"relaxation_and_ground_state": ["The learned potential PET-MAD, first guess at the structure, which DFT may not use (10 atoms): 17 s on 4 vCPUs (Intel Xeon).", "r²SCAN+rVV10 single point, 3 runs (10 atoms): from 8 s (5×5×5 k-mesh) to 10 s (3×3×3 k-mesh, spin-polarised) on 4 vCPUs (Intel Xeon), summing to 26 s.", "r²SCAN+rVV10 relaxation (10 atoms, 3×3×3 k-mesh, 5 steps): 9 s on 4 vCPUs (Intel Xeon).", "r²SCAN+rVV10 single point with band energies, 2 runs (10 atoms, 3×3×3 k-mesh): 7 s (bands at 59 k-points) and 9 s (bands at 48 k-points) on 16 vCPUs (Intel Xeon).", "r²SCAN+rVV10 single point with band energies (10 atoms, 3×3×3 k-mesh, bands at 15 k-points): 10 s on 4 vCPUs (Intel Xeon).", "r²SCAN+rVV10+SOC single point with band energies, 2 runs (10 atoms, 3×3×3 k-mesh): 7 s (with a search for the band edges over many further k-points) and 9 s (bands at 10 k-points) on 16 vCPUs.", "Together these used 13 vCPU-minutes."]}}